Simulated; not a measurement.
{"formula": "TiS3", "space_group": "P2_1/m", "property": "relaxed structure and ground state", "method": {"name": "r²SCAN", "program": "VASP 6.6.1", "in_general": "The crystal is relaxed with density functional theory in VASP, a plane-wave PAW code, using r²SCAN, a meta-GGA functional, with spin. DFT starts from a learned potential's guess (PET-MAD or PET-OMat) where that lies near the starting structure, and from the starting structure too where the guess goes far. A few collinear magnetic orders are tried wherever a moment survives, and the relaxation keeps the starting symmetry unless such an order lowers it. All this is at 0 K, for perfectly ordered crystals, without zero-point energy, spin–orbit coupling, a Hubbard U or long-range dispersion forces. VASP gives the energies, forces and stresses, and our own optimiser moves the atoms and the cell, with the stress corrected for the finite cutoff."}, "values": {"volume_Å3_per_atom": 19.27, "density_g_per_cm3": 3.1, "formation_energy_eV_per_atom": -1.135, "cohesive_energy_eV_per_atom": 4.5, "band_gap_eV": 0.49, "least_direct_gap_eV": 0.5, "magnetic_order": "none"}, "structure": {"cell": {"a": 5.035, "b": 3.414, "c": 9.043, "beta": 97.44}, "sites": [["Ti", "2e", 0.2156, 0.25, 0.3515], ["S", "2e", 0.0255, 0.25, 0.8154], ["S", "2e", 0.6223, 0.25, 0.8162], ["S", "2e", 0.7386, 0.25, 0.4515]], "relaxed_in": "r²SCAN", "starting_structure": "a measured one from the Crystallography Open Database", "before_relaxation": {"space_group": "P2_1/m", "cell": {"a": 4.948, "b": 3.379, "c": 8.748, "beta": 97.62}, "sites": [["Ti", "2e", 0.2128, 0.25, 0.349], ["S", "2e", 0.0386, 0.25, 0.8236], ["S", "2e", 0.6117, 0.25, 0.827], ["S", "2e", 0.7399, 0.25, 0.4486]]}}, "measured": ["Measured at 293 K: a = 4.948 Å, b = 3.379 Å, c = 8.748 Å and β = 97.62° (Lipatov et al., Nanoscale, 2015; COD 1520546). The relaxed volume is 6.3% larger. In the measured cell, the relaxed fractional coordinates put every atom within 0.12 Å of its measured place."], "notes_on_the_results": {"notes": ["Relaxed TiS₃: space group P2_1/m, 8 atoms in the primitive cell, 19.27 Å³ per atom, 3.10 g/cm³", "Neighbours: Ti has 8 S (2 at 2.46, 4 at 2.49 and 2 at 2.67 Å). S1 has 1 S at 2.03 Å and 2 Ti at 2.49 Å. S2 has 1 S at 2.03 Å and 2 Ti at 2.49 Å. S3 has 4 Ti (2 at 2.46 and 2 at 2.67 Å). The shortest Ti–Ti distance is 3.41 Å.", "The strongest bonds, judged by their lengths, form layers, and the shortest contact between those is S–S at 3.79 Å.", "Formation energy: −1.135 eV per atom, from ω-Ti (space group P6/mmm, lower in r²SCAN than its usual form) and orthorhombic S₈ (space group Fddd).", "Magnetism: no moments. No lower state came from starting with parallel or opposed spins.", "Band gap (r²SCAN): 0.49 eV, indirect, from Γ to the zone-boundary point k = (0, 0, 0.5). The least direct gap is 0.50 eV, at the zone-boundary point k = (0, 0, 0.5). Here k is in the reciprocal axes of the conventional cell."]}, "run_times": {"this_calculation": ["VASP, r²SCAN single point, 4 runs (8 atoms): from 49 s (60 k-points, light settings) to 1.7 min (60 k-points, spin-polarised, light settings) on 4 vCPUs (Intel Xeon), summing to 5.2 min.", "The learned potential PET-OMat, finite-difference Hessian to precondition DFT's relaxation, 2 runs (8 atoms): 8 to 11 s each on 4 vCPUs (AMD EPYC).", "VASP, r²SCAN relaxation, 2 runs (8 atoms): 3.1 min (140 k-points, 3 steps) and 3.1 min (72 k-points, 4 steps) on 16 vCPUs (AMD EPYC).", "VASP, r²SCAN single point with band energies (8 atoms, 140 k-points, bands at 276 k-points): 3.7 min on 16 vCPUs (AMD EPYC).", "Together these used 3.0 vCPU-hours."]}}